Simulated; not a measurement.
{"subject": "InN with S on 2.78% of the N sites (8.9×10²⁰ cm⁻³)", "series": ["Dopants on 2.78% of the N sites of InN (8.9×10²⁰ cm⁻³)", "S on N in InN"], "host": {"name": "InN", "space_group": "P6_3mc", "conventional_vectors_ang": {"a": [1.774, 3.072, 0.0], "b": [1.774, -3.072, 0.0], "c": [0.0, 0.0, -5.722]}, "about": "Its lattice was relaxed beforehand in our DFT code, with r²SCAN.", "conduction_edge_at": "Γ", "valence_edge_at": "Γ"}, "cell": {"about": "One neutral dopant in a periodic cell with the undoped lattice, so the dopants form an ordered array, all of them substitutional, with no pairs, clusters or compensating defects. It doesn't show whether so much can be dissolved, or how much of it would be active in a real sample. In particular, one neutral dopant can't form a negative DX centre by taking another's electron.", "formula": "In36N35S", "nearest_dopants_apart_ang": 10.6, "vectors_ang": [[5.321, -9.217, 0.0], [-5.321, -9.217, 0.0], [0.0, 0.0, -11.444]]}, "structure": {"method": "r²SCAN in VASP 6.6.1 (our patched build), on a k-mesh of 3×3×3, through Γ, with our own optimiser. PBEsol first relaxed 6 starts with no symmetry in a cell of 72 atoms: the dopant on its site, with its neighbours moved out or in, with a bond broken in either of two ways, and shaken. r²SCAN then relaxed the lowest few there, each with the symmetry that it nearly had, and the best once more with no symmetry and a bond stretched. A form with less symmetry is taken only if it's lower by about 0.03 eV. In r²SCAN, a dopant whose valence differs from the replaced atom's began with a moment, and unless one is given lost it, or was lower without it. A hybrid's own relaxation, which wasn't run, might trap a carrier that this leaves free.", "site": "N site, beside 4 In", "point_group": "3m", "keeps_the_site's_symmetry": true, "dopant's_move_ang": 0.04, "bonds_ang": ["In 2.476", "In 2.476", "In 2.476", "In 2.510"], "the_replaced_atom's_bonds_ang": ["In 2.161", "In 2.161", "In 2.161", "In 2.171"], "atoms_near_the_dopant_ang": ["S 0.000 0.000 0.000", "In 0.000 2.325 0.851", "In -2.013 -1.162 0.851", "In 2.013 -1.162 0.851", "In 0.000 0.000 -2.510", "N 0.000 2.089 -2.888", "N -1.809 -1.044 -2.888", "N 1.809 -1.044 -2.888", "N -1.780 -3.103 0.029", "N 1.797 3.093 0.029", "N 1.780 -3.103 0.029", "N 3.577 0.010 0.029", "N -1.797 3.093 0.029", "N -3.577 0.010 0.029", "In 0.000 0.000 3.588", "N 0.000 2.074 2.968", "N -1.796 -1.037 2.968", "N 1.796 -1.037 2.968", "In -1.774 -3.070 -2.143", "In 1.772 3.071 -2.143", "In 1.774 -3.070 -2.143", "In 3.546 -0.001 -2.143", "In -1.772 3.071 -2.143", "In -3.546 -0.001 -2.143", "In 0.000 -4.103 0.738", "In 3.553 2.051 0.738", "In -3.553 2.051 0.738"]}, "lattice_strain": {"method": "r²SCAN in VASP 6.6.1 (our patched build): the doped cell's stress, less the undoped cell's and corrected for the plane waves' cutoff and the forces left on its atoms, over the host's stiffness. This is the strain that would free the cell, to first order, averaged over the dopant's orientations. It includes the free carriers' own effect. The bands below are at the undoped lattice, and the gap's further change is the undoped host's under this strain, in r²SCAN.", "known_error": "Against measured lattices, for 17 dopants in Si, Ge, diamond, GaAs, GaSb and two oxides, the median error in the strain over the dopants' density was 0.25 Å³, or 9%, with every sign right, which passed our check. In those oxides, Nb's in SrTiO₃ was 1% too large, and Sn's in In₂O₃ 37% too small. It has no layered host.", "mean_linear_strain_percent": 0.539, "by_axis_percent": {"across c": 0.479, "along c": 0.659}, "linear_strain_over_the_dopants'_density_ang3": 6.05}, "bands": {"method": "Each method is a self-consistent run in VASP 6.6.1 (our patched build) on the structure above, with a Gaussian smearing of 0.08 eV and no spin–orbit coupling. Our own script unfolds its orbitals by projecting them on the host's Bloch states. A doped cell's band edge is where most of the weight of the host's edge state has gone, so the dopant's own states may lie in the gap beyond it. Where the dopant splits degenerate states, an edge or valley is the mean of those that fold onto one k-point of the cell. Changes are from the same cell with no dopant, and an edge's own shift is against the mean potential at the cores of the host's atoms beyond the dopant's neighbours. A share on an atom is that of the weight within all the atoms' spheres. Carriers count as free where over half of their orbital (or 35%, if that gives a whole number of them) lies on the host's few states nearest the edge, or nearly all on its nearest dozen, and the edge itself holds some. Two filled orbitals that share one such state evenly count as one. The plane waves reach 430 eV, with the PAW files In_d_GW, N_GW and S_GW. The undoped host's Fermi surface for that many carriers comes from fine k-meshes of its primitive cell, in the same method, at 0 K, and gives the rigid bands' values. The unfolded band's shift and slope at one pair of k-points then give the values with the dopant, and those with the same carriers in a uniform background in its place. Those points lie away from the array's Bragg planes, on HSE06's surface for the nearest of 0.5, 1, 2 or 3 carriers in the cell. An ordered array also slows an orbital just by mixing in the host's states that it folds nearby, as a random alloy wouldn't. So the slope is divided by that which the same mixture of up to 14 of the nearest would have in the rigid bands. The Fermi level and the edges keep the array's repulsion between those states, except among nearly level ones, whose mean is taken. The optical mass is ne²/ε₀ωp², with ωp unscreened, so a measured plasma edge lies lower by about √ε∞. It has no enhancement by phonons. None of these functionals has the carriers' dynamical screening, which narrows a real doped crystal's gap, and only the hybrid has part of their exchange. The absorption edge is the lowest vertical transition that the carriers don't block, whether or not it's allowed, with no excitons or band tails. The band that holds no carriers is taken to shift as its edge does. The array folds host states near the conduction edge onto each other, and the dopant's self-consistent potential mixes them. The scattering potential is the root-mean-square matrix element between those that first become nearly level, about 1.44 eV from the edge and 0.55 Å⁻¹ apart, times the cell's volume. Where a second band is nearly level at the same wavevector, the mean includes the element with it too, which may be zero by symmetry. In the Born approximation the rate of scattering between them goes as its square. It isn't a mobility, and says nothing of scattering between other states. It's left out where the dopant mixes them strongly with further levels.", "known_error": "The masses missed our check against measured plasma energies: for 10 pairs of host and dopant, HSE06's median error was 32%, and the meta-GGAs' 19 to 34%. In HSE06, Mo in In₂O₃ got no mass, and counts as a miss. P in Ge was within 1%, Sn in In₂O₃ about 10% too light, C in GaAs 45% too heavy, and Nb in SrTiO₃ 65% too light. Two labs' masses for Al in ZnO themselves differ by a factor of 1.8. The rise of the absorption edge, or of the Fermi level over the valence edge, missed our check: for 10 donors in oxides and GaN, HSE06's was always above the measured one, by a median of 0.24 eV, or 82%, and the meta-GGAs' by 0.23 to 0.29 eV. It had the right order in 39 of the 41 pairs of one lab's samples that differ by over 0.05 eV. The gap's narrowing by carriers missed our check: for Si in β-Ga₂O₃ and Zn in GaAs, HSE06 gave only about 12% of that inferred from measurements, and the meta-GGAs about 5%. In our tests on F in ZnO and Al in Si, a cutoff of 620 eV with finer grids moved the meta-GGAs' change of gap, Fermi level and mass by at most 1%. For Al in 54 atoms of Si, a finer k-mesh moved HSE06's by 3%, 1% and under 1%. The array's shape matters. For 147 dopants in two shapes of cell, scaled to one concentration, r²SCAN's change of gap differed by a median of 0.012 eV (28% of it), and for one in ten by over 0.04 eV, or more than its own size. Between two shapes of cell, for 120 donors and acceptors in r²SCAN, the dopant's effect on the Fermi level differed by a median of 0.006 eV (2% of its depth), and for one in ten by over 0.04 eV (9%). Its effect on the mass differed by under 4% of the mass for nine in ten.", "HSE06, a screened hybrid": {"k_mesh": "2×2×2, shifted off Γ", "spin": "It was run without spin.", "outcome": "Each dopant gives 1 free electron to the host's conduction band, or 8.9×10²⁰ cm⁻³.", "undoped_gap_eV": 0.66, "gap_change_eV": -0.03, "conduction_edge": {"shift_eV": -0.077, "weight_kept_percent": 99, "on_the_dopant_percent": 0.9}, "valence_edge": {"shift_eV": -0.047, "weight_kept_percent": 97, "on_the_dopant_percent": 0.9}, "free_electrons": {"with_the_dopant": {"fermi_level_above_the_conduction_edge_eV": 1.572, "fermi_level_above_the_valence_edge_eV": 2.202, "absorption_edge's_rise_eV": 1.709, "optical_mass_in_electron_masses": 0.38, "unscreened_plasma_energy_eV": 1.8}, "undoped_in_a_uniform_background": {"gap_change_eV": -0.088, "fermi_level_above_the_conduction_edge_eV": 1.596, "absorption_edge's_rise_eV": 1.675, "optical_mass_in_electron_masses": 0.38, "unscreened_plasma_energy_eV": 1.8}, "undoped_with_rigid_bands": {"fermi_level_above_the_conduction_edge_eV": 1.563, "absorption_edge's_rise_eV": 1.73, "optical_mass_in_electron_masses": 0.383, "optical_mass_by_axis": {"across c": 0.395, "along c": 0.36}, "unscreened_plasma_energy_eV": 1.79, "states_at_the_fermi_level_per_eV_cm3": 1.5e+21}}, "band_at_the_fermi_surface": {"slope_over_the_undoped_band's": 1.01, "with_only_the_seven_nearest_put_down_to_the_array": 1.01, "with_the_array's_own_slowing": 1.0, "weight_kept_percent": 98, "on_the_dopant_percent": 1.0, "mostly_in_its_shell": "p", "on_the_replaced_atom_when_undoped_percent": 1.7}, "scattering_potential_for_electrons_eV_ang3": 35.0}, "r²SCAN, a meta-GGA": {"k_mesh": "4×4×4, shifted off Γ", "spin": "It was run without spin.", "outcome": "Each dopant gives 1 free electron to the host's conduction band, or 8.9×10²⁰ cm⁻³.", "undoped_gap_eV": 0.069, "conduction_edge": {"note": "It isn't well defined, since this method nearly closes the host's gap, so that it mixes with a valence state of the same symmetry."}, "valence_edge": {"shift_eV": -0.04, "weight_kept_percent": 97, "on_the_dopant_percent": 0.8}, "free_electrons": {"with_the_dopant": {"fermi_level_above_the_valence_edge_eV": 1.665, "absorption_edge's_rise_eV": 1.752, "optical_mass_in_electron_masses": 0.425, "unscreened_plasma_energy_eV": 1.7}, "undoped_in_a_uniform_background": {"fermi_level_above_the_conduction_edge_eV": 1.585, "absorption_edge's_rise_eV": 1.725, "optical_mass_in_electron_masses": 0.427, "unscreened_plasma_energy_eV": 1.7}, "undoped_with_rigid_bands": {"fermi_level_above_the_conduction_edge_eV": 1.582, "absorption_edge's_rise_eV": 1.738, "optical_mass_in_electron_masses": 0.426, "optical_mass_by_axis": {"across c": 0.439, "along c": 0.401}, "unscreened_plasma_energy_eV": 1.7, "states_at_the_fermi_level_per_eV_cm3": 1.7e+21}, "rigid_bands'_change_with_spin_orbit_coupling": {"fermi_level's_depth_eV": -0.002, "optical_mass_percent": 0}}, "band_at_the_fermi_surface": {"slope_over_the_undoped_band's": 1.0, "with_only_the_seven_nearest_put_down_to_the_array": 1.0, "with_the_array's_own_slowing": 0.99, "weight_kept_percent": 98, "on_the_dopant_percent": 1.0, "mostly_in_its_shell": "p", "on_the_replaced_atom_when_undoped_percent": 1.7}}, "TASK, a meta-GGA made for band gaps": {"k_mesh": "4×4×4, shifted off Γ", "spin": "It was run without spin.", "outcome": "Each dopant gives 1 free electron to the host's conduction band, or 8.9×10²⁰ cm⁻³.", "undoped_gap_eV": 0.585, "gap_change_eV": 0.014, "conduction_edge": {"shift_eV": -0.027, "weight_kept_percent": 98, "on_the_dopant_percent": 0.9}, "valence_edge": {"shift_eV": -0.041, "weight_kept_percent": 97, "on_the_dopant_percent": 0.7}, "free_electrons": {"with_the_dopant": {"fermi_level_above_the_conduction_edge_eV": 1.519, "fermi_level_above_the_valence_edge_eV": 2.117, "absorption_edge's_rise_eV": 1.693, "optical_mass_in_electron_masses": 0.39, "unscreened_plasma_energy_eV": 1.77}, "undoped_in_a_uniform_background": {"gap_change_eV": -0.047, "fermi_level_above_the_conduction_edge_eV": 1.546, "absorption_edge's_rise_eV": 1.66, "optical_mass_in_electron_masses": 0.39, "unscreened_plasma_energy_eV": 1.77}, "undoped_with_rigid_bands": {"fermi_level_above_the_conduction_edge_eV": 1.53, "absorption_edge's_rise_eV": 1.69, "optical_mass_in_electron_masses": 0.39, "optical_mass_by_axis": {"across c": 0.403, "along c": 0.366}, "unscreened_plasma_energy_eV": 1.77, "states_at_the_fermi_level_per_eV_cm3": 1.5e+21}}, "band_at_the_fermi_surface": {"slope_over_the_undoped_band's": 1.0, "with_only_the_seven_nearest_put_down_to_the_array": 1.0, "with_the_array's_own_slowing": 0.99, "weight_kept_percent": 98, "on_the_dopant_percent": 1.0, "mostly_in_its_shell": "p", "on_the_replaced_atom_when_undoped_percent": 1.7}, "scattering_potential_for_electrons_eV_ang3": 38.0}, "LAK, a meta-GGA made for gaps and bonding": {"k_mesh": "4×4×4, shifted off Γ", "spin": "It was run without spin.", "outcome": "Each dopant gives 1 free electron to the host's conduction band, or 8.9×10²⁰ cm⁻³.", "undoped_gap_eV": 0.349, "gap_change_eV": 0.036, "conduction_edge": {"shift_eV": -0.006, "weight_kept_percent": 99, "on_the_dopant_percent": 0.8}, "valence_edge": {"shift_eV": -0.042, "weight_kept_percent": 97, "on_the_dopant_percent": 0.6}, "free_electrons": {"with_the_dopant": {"fermi_level_above_the_conduction_edge_eV": 1.499, "fermi_level_above_the_valence_edge_eV": 1.883, "absorption_edge's_rise_eV": 1.687, "optical_mass_in_electron_masses": 0.413, "unscreened_plasma_energy_eV": 1.73}, "undoped_in_a_uniform_background": {"gap_change_eV": -0.018, "fermi_level_above_the_conduction_edge_eV": 1.523, "absorption_edge's_rise_eV": 1.658, "optical_mass_in_electron_masses": 0.413, "unscreened_plasma_energy_eV": 1.72}, "undoped_with_rigid_bands": {"fermi_level_above_the_conduction_edge_eV": 1.516, "absorption_edge's_rise_eV": 1.668, "optical_mass_in_electron_masses": 0.413, "optical_mass_by_axis": {"across c": 0.425, "along c": 0.391}, "unscreened_plasma_energy_eV": 1.72, "states_at_the_fermi_level_per_eV_cm3": 1.6e+21}}, "band_at_the_fermi_surface": {"slope_over_the_undoped_band's": 1.0, "with_only_the_seven_nearest_put_down_to_the_array": 1.0, "with_the_array's_own_slowing": 0.99, "weight_kept_percent": 98, "on_the_dopant_percent": 0.9, "mostly_in_its_shell": "p", "on_the_replaced_atom_when_undoped_percent": 1.6}, "scattering_potential_for_electrons_eV_ang3": 33.0}, "agreement": "The methods agree on the number of free carriers. At the undoped lattice the gap narrows in HSE06, and widens in TASK and LAK. Against the rigid bands', the optical mass changes by no more than 8% in HSE06, r²SCAN, TASK and LAK."}, "run_times": ["PBEsol relaxation of a doped cell in VASP, 6 runs (72 atoms): 275 to 517 s each on 8 vCPUs (AMD EPYC).", "r²SCAN relaxation of a doped cell in VASP, 2 runs (72 atoms): 2,065 to 9,442 s each on 32 vCPUs (AMD EPYC, Intel Xeon).", "r²SCAN bands of the doped cell in VASP (72 atoms): 1,308 s on 32 vCPUs (Intel Xeon).", "r²SCAN stress of the doped cell in VASP (72 atoms): 2,215 s on 32 vCPUs (AMD EPYC).", "r²SCAN stress of the undoped cell in VASP (72 atoms): 1,337 s on 32 vCPUs (Intel Xeon).", "r²SCAN bands of the undoped cell in VASP (72 atoms): 883 s on 32 vCPUs (AMD EPYC).", "r²SCAN bands of the undoped cell with carriers in a uniform background in VASP (72 atoms): 2,046 s on 32 vCPUs (Intel Xeon).", "TASK bands of the doped cell in VASP (72 atoms): 1,489 s on 32 vCPUs (AMD EPYC).", "TASK bands of the undoped cell in VASP (72 atoms): 751 s on 32 vCPUs (AMD EPYC).", "TASK bands of the undoped cell with carriers in a uniform background in VASP (72 atoms): 1,381 s on 32 vCPUs (AMD EPYC).", "LAK bands of the doped cell in VASP (72 atoms): 1,279 s on 32 vCPUs (Intel Xeon).", "LAK bands of the undoped cell in VASP (72 atoms): 1,114 s on 32 vCPUs (AMD EPYC).", "LAK bands of the undoped cell with carriers in a uniform background in VASP (72 atoms): 756 s on 32 vCPUs (Intel Xeon).", "HSE06 bands of the doped cell in VASP (72 atoms): 9,594 s on 32 vCPUs (AMD EPYC).", "HSE06 bands of the undoped cell in VASP (72 atoms): 12,680 s on 32 vCPUs (Intel Xeon).", "HSE06 bands of the undoped cell with carriers in a uniform background in VASP (72 atoms): 7,656 s on 32 vCPUs (Intel Xeon)."]}